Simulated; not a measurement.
{"formula": "YZrRh", "space_group": "P-62m", "property": "electric field gradients and quadrupole couplings", "method": {"name": "r²SCAN", "program": "dft", "known_error": "In our tests on 74 crystals, 83 quadrupole couplings of various elements lay typically 10% from the measured ones, and within 25% four times in five, though small ones can be far off."}, "notes": ["The gradients are for atoms at rest. Vzz is the tensor's principal value of largest size. A coupling is the size of eQVzz/h, for the isotope's tabulated quadrupole moment Q (Stone, IAEA, INDC(NDS)-0833, 2021). A site's number counts its element's sites in the structure's order."], "caution": "Some of these results are doubtful; see the notes after them.", "structure": {"cell": {"a": 6.979, "c": 4.747}, "sites": [["Y", "3f", 0.4121, 0, 0], ["Zr", "3g", 0.7406, 0, 0.5], ["Rh", "1a", 0, 0, 0], ["Rh", "2d", "1/3", "2/3", 0.5]], "relaxed_in": "r²SCAN", "starting_structure": "a calculated one from the Alexandria database"}, "values": {"sites": {"Y": {"Vzz_1e21_V_per_m2": 3.21, "asymmetry": 0.37}, "Zr": {"Vzz_1e21_V_per_m2": 2.01, "asymmetry": 0.57, "Vzz_axis": "at right angles to c", "isotope": "91Zr", "quadrupole_coupling_size_MHz": 8.54, "highest_NQR_line_MHz": 2.43}, "Rh1": {"Vzz_1e21_V_per_m2": -4.52, "asymmetry": 0.0}, "Rh2": {"Vzz_1e21_V_per_m2": -11.2, "asymmetry": 0.0}}}, "ground_state": {"method": "r²SCAN", "program": "dft", "energy_above_hull_meV_per_atom": 59, "magnetic_order": "none"}, "notes_on_the_results": {"notes": ["At Y, Rh1 and Rh2, a coarser mesh of k-points may change the gradient by up to a quarter, or by 0.04 × 10²¹ V/m² where it is small.", "The remaining notes are on the crystal's structure and ground state.", "The crystal lies 59 meV per atom above another structure of this formula, one built by analogy with a form of YRhGe, in space group Pnma."]}, "run_times": {"this_property": ["r²SCAN single point with electric field gradients (9 atoms, 2,448 k-points): 22 s on 16 vCPUs (Intel Xeon).", "r²SCAN single point with electric field gradients (9 atoms, 1,134 k-points): 48 s on 4 vCPUs (Intel Xeon).", "Together these used 9.1 vCPU-minutes."]}}